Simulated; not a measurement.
{"formula": "Ca5Al2Sb6", "space_group": "Pbam", "property": "orbital make-up of the electronic states", "method": {"name": "r²SCAN+rVV10, with Löwdin's projections of the states", "program": "our DFT code", "known_error": "In our tests on 61 crystals, our DFT code and VASP agreed within 0.05 eV on a centre and 1 point on a share nine times in ten, but another choice of orbitals often changes a share by 10 to 60% of itself, and typically moves a centre by 0.1 eV, or by 0.3 for an early metal's d and 0.7 for a metal's p."}, "notes": ["Our DFT code projects the states on free atoms' orbitals, made orthogonal by Löwdin's method, and our own script averages over energy, so counts and shares are approximate.", "A shell's centre is the mean energy of the middle 80% of its filled states, over all its element's atoms, and its marks are the means around their 10% and 90% points. Its count includes its share of the bonds, so a formally empty shell has one too.", "Energies are from the valence-band top, and states are counted down to −17 eV. A shell may have gaps between its marks, so its centre is a mean and needn't be a level. Weight in a distant band can pull a mark far out, and the centre too.", "The shares of the highest filled and the lowest empty state are means over any states that are degenerate with them. Those within 0.3 eV can differ, since a flatter band nearby can outweigh that state.", "The rest of the states lies in shells that aren't named, such as most elements' outer s, or in no orbital, as between the atoms. Most metals' empty p shells aren't projected on, so their neighbours' counts and shares take in part of that weight.", "The empty d shell of Ca is projected on for the shares, and not for the counts.", "The d shell of Ca is wide enough to take in part of the neighbours' states, so its weight in the filled states can be too high.", "These states are calculated without spin–orbit coupling, which would split Sb 5p."], "caution": "The crystal's structure or ground state is in some doubt; see the notes after the results.", "structure": {"cell": {"a": 12.033, "b": 14.018, "c": 4.456}, "sites": [["Ca", "2a", 0, 0, 0], ["Ca", "4g", 0.0922, 0.2477, 0], ["Ca", "4g", 0.1742, 0.513, 0], ["Al", "4h", 0.169, 0.7117, 0.5], ["Sb", "4g", 0.1612, 0.8212, 0], ["Sb", "4h", 0.0241, 0.4002, 0.5], ["Sb", "4h", 0.1562, 0.0939, 0.5]], "relaxed_in": "r²SCAN+rVV10", "starting_structure": "a calculated one from the Materials Project"}, "values": {"filled_shells": {"Al 3p": {"electrons_per_atom": 2.1, "centre_eV": null, "lower_mark_eV": null, "upper_mark_eV": -1.7}, "Sb 5s": {"electrons_per_atom": 1.7, "centre_eV": -9.18, "lower_mark_eV": -10.6, "upper_mark_eV": -5.8}, "Sb 5p": {"electrons_per_atom": 4.3, "centre_eV": -2.25, "lower_mark_eV": -4.4, "upper_mark_eV": -0.9}}, "shares_within_0.3_eV_of_the_valence_band_top_percent": {"Sb 5p": 81, "Ca 3d": 15, "Al 3p": 1, "the rest": 3}, "shares_within_0.3_eV_of_the_conduction_band_bottom_percent": {"Sb 5p": 41, "Ca 3d": 36, "Al 3p": 8, "Sb 5s": 5, "the rest": 10}, "shares_of_the_highest_filled_state_percent": {"Sb 5p": 86, "Ca 3d": 11, "Al 3p": 1, "the rest": 2}, "shares_of_the_lowest_empty_state_percent": {"Ca 3d": 38, "Sb 5p": 34, "Al 3p": 8, "Sb 5s": 7, "the rest": 13}}, "ground_state": {"method": "r²SCAN+rVV10", "program": "our DFT code", "energy_above_hull_meV_per_atom": 0, "magnetic_order": "none"}, "notes_on_the_results": {"notes": ["Part of Al 3p lies far down, among the s bands, which pull its lower mark down to −9.3 eV, and can pull its centre too, which comes out at −4.29 eV, so neither is given as a value.", "The remaining notes are on the crystal's structure and ground state.", "The ground state's band edges weren't searched for again with spin–orbit coupling, so its gap with that may be too wide.", "In r²SCAN+rVV10, a gap as narrow as this crystal's is often half the real one, or less."]}, "run_times": {"this_property": ["Our DFT code, r²SCAN+rVV10 single point with density of states, 2 runs (26 atoms, 63 k-points, 260-point k-mesh for the density of states): 79 to 80 s each on 16 vCPUs (AMD EPYC).", "Of these, the runs added for the analysis of the shells (methods run: r²SCAN+rVV10) used 21 vCPU-minutes.", "Of these, the runs added for the analysis of the band edges (methods run: r²SCAN+rVV10) used 21 vCPU-minutes.", "A calculation may also rest on runs that weren't added for it."]}}